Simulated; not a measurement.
{"series": "In–Rh pairs in conductors", "what_changes": "the host", "about": "These values are gathered from the members' own records, and the series may have further members that aren't given here. A pair of members is compared in the methods that have both. The methods disagree on it if two put it in opposite orders, each by more than any stated margin, and it's otherwise too close to tell if one is within that margin. Signs are counted likewise. A percentage is null where the mean size is within the margin. Agreement between methods doesn't show that they're right.", "quantities": [{"quantity": "the greatest binding energy among the forms calculated, positive where the two attract, in eV", "methods_and_checks": ["Plane-wave PAW DFT in VASP 6.6.1, at 0 K and with no zero-point energy, in one periodic supercell of the ideal crystal. The learned potential PET-MAD proposed starts, and r²SCAN relaxed them. PBEsol and RPBE are single points on those structures, scaled to each one's own volume, and might themselves prefer others. All three share r²SCAN's corrections for a denser k-mesh and for elastic images. Against five measured pairs of substitutional metals in Cu and Ag, r²SCAN's mean error is 0.03 eV (29%), and it missed our mark on their differences, so close members may be out of order. It binds six measured pairs with interstitial guests in Nb and Ta 8 to 80% too weakly, which met our mark for two interstitials, and missed it for an interstitial with a substitutional guest. Compounds haven't been checked. In three tests in Al and Cu, a larger cell moved r²SCAN's values by 0.001 to 0.08 eV (2 to 60%)."], "members": [{"member": "Ag, with In (in place of Ag) and Rh (in place of Ag)", "note": "r²SCAN's are 2.74 Å apart. Its own record lists doubts.", "r²SCAN": 0.213, "PBEsol": 0.192, "RPBE": 0.175}, {"member": "Cu, with In (in place of Cu) and Rh (in place of Cu)", "note": "r²SCAN's are 2.63 Å apart.", "r²SCAN": 0.138, "PBEsol": 0.128, "RPBE": 0.16}], "agreement": {"margin": 0.02, "all methods": {"on_each_member's_sign": {"agree": 2, "disagree": 0}, "on_each_pair's_order": {"agree": 0, "disagree": 0, "too_close_to_tell": 1}}, "PBEsol against r²SCAN": {"on_each_member's_sign": {"agree": 2, "disagree": 0}, "on_each_pair's_order": {"agree": 1, "disagree": 0}, "mean_difference": -0.0155, "mean_absolute_difference_as_percent_of_the_mean_size": 8.8, "mean_absolute_difference_in_changes_between_members_as_percent_of_their_mean_size": 14.7}, "RPBE against r²SCAN": {"on_each_member's_sign": {"agree": 2, "disagree": 0}, "on_each_pair's_order": {"agree": 0, "disagree": 0, "too_close_to_tell": 1}, "mean_difference": -0.008, "mean_absolute_difference_as_percent_of_the_mean_size": 17.1, "mean_absolute_difference_in_changes_between_members_as_percent_of_their_mean_size": 80.0}}}, {"quantity": "the binding energy of the closest form calculated (r²SCAN's lowest of any within 0.15 Å of the least distance), positive where the two attract, in eV", "methods_and_checks": ["Plane-wave PAW DFT in VASP 6.6.1, at 0 K and with no zero-point energy, in one periodic supercell of the ideal crystal. The learned potential PET-MAD proposed starts, and r²SCAN relaxed them. PBEsol and RPBE are single points on those structures, scaled to each one's own volume, and might themselves prefer others. All three share r²SCAN's corrections for a denser k-mesh and for elastic images. Against five measured pairs of substitutional metals in Cu and Ag, r²SCAN's mean error is 0.03 eV (29%), and it missed our mark on their differences, so close members may be out of order. It binds six measured pairs with interstitial guests in Nb and Ta 8 to 80% too weakly, which met our mark for two interstitials, and missed it for an interstitial with a substitutional guest. Compounds haven't been checked. In three tests in Al and Cu, a larger cell moved r²SCAN's values by 0.001 to 0.08 eV (2 to 60%)."], "members": [{"member": "Ag, with In (in place of Ag) and Rh (in place of Ag)", "note": "r²SCAN's are 2.74 Å apart. Its own record lists doubts.", "r²SCAN": 0.213, "PBEsol": 0.192, "RPBE": 0.175}, {"member": "Cu, with In (in place of Cu) and Rh (in place of Cu)", "note": "r²SCAN's are 2.63 Å apart.", "r²SCAN": 0.138, "PBEsol": 0.128, "RPBE": 0.16}], "agreement": {"margin": 0.02, "all methods": {"on_each_member's_sign": {"agree": 2, "disagree": 0}, "on_each_pair's_order": {"agree": 0, "disagree": 0, "too_close_to_tell": 1}}, "PBEsol against r²SCAN": {"on_each_member's_sign": {"agree": 2, "disagree": 0}, "on_each_pair's_order": {"agree": 1, "disagree": 0}, "mean_difference": -0.0155, "mean_absolute_difference_as_percent_of_the_mean_size": 8.8, "mean_absolute_difference_in_changes_between_members_as_percent_of_their_mean_size": 14.7}, "RPBE against r²SCAN": {"on_each_member's_sign": {"agree": 2, "disagree": 0}, "on_each_pair's_order": {"agree": 0, "disagree": 0, "too_close_to_tell": 1}, "mean_difference": -0.008, "mean_absolute_difference_as_percent_of_the_mean_size": 17.1, "mean_absolute_difference_in_changes_between_members_as_percent_of_their_mean_size": 80.0}}}]}